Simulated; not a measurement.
{"formula": "EuO", "space_group": "Fm-3m", "property": "a lanthanide's 4f levels, the gap with them, and whether a valence holds", "method": {"name": "r²SCAN+U on the 4f shell, starting from the crystal as relaxed in r²SCAN", "program": "our DFT code", "settings": {"U": 5, "valence": 2}, "run_in": "r²SCAN+U, with Eu²⁺ and U = 5 eV", "in_general": "The crystal is recalculated, unmoved, with U on the 4f electrons, their spins usually parallel, without spin–orbit coupling or multiplets. Gaps are mostly too narrow: at U = 5 eV, EuO gets 0.3 eV in its measured cell, against 0.9 measured (Steeneken, arXiv:1203.6771), and less if relaxed without U. Trivalent ions' 4f levels lie 1.5 to 2.5 eV too low against anions' states, which widens Ce³⁺'s gaps. Our DFT code or VASP gives the states and their weights on the 4f shell, and our own scripts steer the shell to its valence and read the levels from those weights.", "caveats": ["The ground state's runs didn't search the filling of the open d or f shell, so a state of lower energy, perhaps with a gap, may have been missed.", "The U of 5 eV was chosen here among published values, partly by the measured gaps of the lanthanides' sesquioxides, which may have included this crystal.", "With a divalent lanthanide this gap also depends on the program, since VASP's gaps at the same U were 0.3 to 0.7 eV narrower in tests."]}, "notes": ["4f levels: our DFT code calculated the crystal again in r²SCAN+U, with U − J = 5 eV on Eu's 4f electrons, which are in the valence, without spin–orbit coupling and without moving an atom. It started Eu as Eu²⁺, 4f⁷, with all 4f spins parallel."], "values": {"band_gap_with_the_4f_electrons_by_r²SCAN+U_in_eV": 0, "position_of_the_highest_filled_4f_level_by_r²SCAN+U_in_eV": -0.5, "position_of_the_lowest_empty_4f_level_by_r²SCAN+U_in_eV": 9.7, "whether_the_4f_shell_keeps_its_valence_in_r²SCAN+U": true}, "structure": {"cell": {"a": 5.047}, "sites": [["Eu", "4a", 0, 0, 0], ["O", "4b", 0.5, 0.5, 0.5]], "relaxed_in": "r²SCAN", "starting_structure": "a measured one from the Crystallography Open Database"}, "notes_on_the_results": {"notes": ["The shell keeps that count. Its empty orbitals take 0.02 electrons more, by mixing with the neighbours' states.", "The highest filled 4f level is centred 0.5 eV below the Fermi level, and the lowest empty one 9.7 eV above the Fermi level.", "Band gap with the 4f electrons: none.", "The spin moment on Eu is 6.76 μB, and the net spin moment 7.00 μB per formula unit."]}, "run_times": {"this_calculation": ["Our DFT code, r²SCAN+U ground state (2 atoms, 432 k-points, spin-polarised): 2 s on 16 vCPUs (Intel Xeon)."]}}